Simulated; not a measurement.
{"formula": "Li2UCl6", "space_group": "P-31m", "property": "refractive index and optical absorption", "method": {"name": "r²SCAN+U by independent particles, moved to HSE06's gap, without excitons, local fields, phonons or spin–orbit coupling", "program": "dft", "known_error": "We have no test on magnets, and in our tests on 54 other crystals with direct gaps over 1.2 eV, it missed the refractive index measured below the gap by 3% on average."}, "notes": ["In a magnet one shift for all transitions is crude, and those within an ion's own shell, which colour many such crystals, are missing. With uranium, spin–orbit coupling could lower the edge by anything from almost nothing to about 1.2 eV, and no value from this spectrum is corrected for that. If p, d or f levels of uranium form a band edge, spin–orbit coupling mixes them, which can brighten a weak or forbidden transition, though not one that parity forbids. r²SCAN+U misplaces the f levels of uranium, so the transitions from or to them are unreliable.", "Spin–orbit coupling, which is left out, splits a partly filled f shell, and may change the gap and this spectrum markedly.", "The onsets share the error of HSE06's gap. We have no test on such magnets, and in our tests on four magnetic dioxides of actinides HSE06 missed the measured gap by 0.3 eV on average.", "Coordinates of k are in the reciprocal axes of the conventional cell.", "The remaining notes are on the crystal's structure and ground state.", "The ground state's moments on uranium are the spins alone, without the orbital moments that spin–orbit coupling brings. The real moments on uranium, and their order, may be quite different, or they may vanish.", "In our tests on UO₂, CeO₂ and CeF₃, the gap in r²SCAN+U was about 1 to 3 eV too narrow (against the measured gaps in Chen and Kaltsoyannis, J. Phys. Chem. C 126, 11426, 2022; Lukens et al., Chemical Science, 2023; and Itoh et al., Journal of Luminescence, 2009).", "With spin–orbit coupling a gap in r²SCAN+U is usually too narrow, so it needn't be nearer the real one than the gap without.", "r²SCAN+U can choose the wrong magnetic order, or give one to a crystal that really has none."], "caution": "The crystal's structure or ground state is in some doubt; see the notes after the results.", "structure": {"cell": {"a": 6.401, "c": 6.011}, "sites": [["Li", "2c", "1/3", "2/3", 0], ["U", "1b", 0, 0, 0.5], ["Cl", "6k", 0.3348, 0, 0.2421]], "relaxed_in": "r²SCAN+U (U = 1 eV on uranium)", "starting_structure": "a calculated one from the Materials Project"}, "values": {"refractive_index_at_long_wavelengths": 1.8, "electronic_permittivity": 3.22, "refractive_index_at_589_nm": 1.83, "birefringence_at_long_wavelengths": 0.005, "birefringence_at_589_nm": 0.006, "abbe_number": 32, "onset_of_direct_absorption_at_1_per_μm_eV": 3.36, "onset_above_band_gap_eV": 0.15, "onset_of_direct_absorption_at_10_per_μm_eV": 5.05, "direct_absorption_at_589_nm_per_μm": 0, "efficiency_of_an_ideal_solar_cell_0.5_μm_thick_by_direct_absorption_percent": 0.7}, "ground_state": {"method": "r²SCAN+U", "program": "dft", "energy_above_hull_meV_per_atom": 10, "magnetic_order": "ferromagnetic", "kind_of_order_is_decided_in_this_method": false}, "notes_on_the_results": {"notes": ["Every transition is moved up by 1.38 eV, which makes the least direct gap 3.24 eV, as in HSE06. The band gap in HSE06 is 3.21 eV, and without phonons nothing is absorbed between the two.", "The transition across r²SCAN+U's least direct gap, at a point near k = (0.62, −0.29, 0.33), is forbidden or nearly so: its Kane energy 2|p|²/m is under 0.01 eV. The first transition at that point whose mean Kane energy is 1 eV or more lies 2.49 eV higher.", "The polarisations' onsets lie close together: their spread, from where one reaches 1 per μm to where all do, is 0.02 eV.", "Up to 10 eV, the mean ε₂, smoothed by 0.1 eV, has peaks of 2.3 at 5.9 eV and 3.8 at 8.2 eV.", "The remaining notes are on the crystal's structure and ground state.", "The magnetic order is undecided, since the lowest states are too close to rank with confidence.", "The gap depends on the order: in r²SCAN+U and on the same k-points, another state, with opposed spins and no net moment, has a gap that is 0.09 eV wider."]}, "run_times": {"this_property": ["HSE06 single point with band energies, 2 runs (9 atoms, 4×4×4 k-mesh, bands at 3 k-points, spin-polarised): 89 s to 1.7 min each on 16 vCPUs (Intel Xeon).", "PBEsol+U single point, 2 runs (9 atoms, 12 k-points, spin-polarised): 5 to 6 s each on 4 vCPUs (Intel Xeon).", "PBEsol+U search for the lowest filling of the orbitals (9 atoms, 12 k-points, spin-polarised, light settings): 15 s on 4 vCPUs (Intel Xeon).", "r²SCAN+U single point with independent-particle optics, 2 runs (9 atoms, 6×6×6 k-mesh, spin-polarised): 50 s (1 k-point for the optics, 28 empty bands) and 9.1 min (52 empty bands, k·p interpolation between the k-points) on 4 vCPUs (Intel Xeon).", "Together these used 92 vCPU-minutes."]}}